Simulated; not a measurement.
{"formula": "Pd3GaO6", "space_group": "Cmmm", "property": "magnetic ground state among collinear orders", "method": {"name": "r²SCAN", "program": "dft", "known_error": "On oxides and halides that come out as metals without a U in our tests, it told rightly whether a magnet has a net moment or is an antiferromagnet in 25 of 44, and gave moments to 32 of 38 that have no magnetic order. Its competing phases and elements may have used any of our builds. Put on one zero, their energies agreed within 0.13 meV per atom in nine of ten, but about one magnetic run in fifty ended in another state."}, "notes": ["The moments are spins alone, and a site's is that within a sphere whose radius is about 0.4 of its atom's shortest bond.", "A label such as Pd2 counts that element's sites, in the structure's order.", "Without a U, r²SCAN can turn an insulating oxide or halide with moments into a metal.", "r²SCAN can give a metal moments that are too large, or that the real one lacks, and can choose the wrong order."], "caution": "Some of these results are doubtful; see the notes after them.", "values": {"magnetic_order": "antiferromagnetic", "kind_of_order_is_decided_in_this_method": true, "net_moment_μB_per_formula_unit": 0.0, "site_moments_μB": {"Pd2": [0.21, -0.21], "O1": [0.07, -0.07]}, "list_of_orders": [{"order": "the ground state's order (spins opposed in none of the Pd2–Pd2 pairs at 3.09 Å, none at 3.62 Å and all at 4.95 Å)", "energy_meV_per_magnetic_atom": -6.3}, {"order": "spins opposed in all of the Pd2–Pd2 pairs at 3.09 Å, none at 3.62 Å and all at 4.95 Å", "energy_meV_per_magnetic_atom": -3.9}, {"order": "spins opposed in none of the Pd2–Pd2 pairs at 3.09 Å, all at 3.62 Å and none at 4.95 Å", "energy_meV_per_magnetic_atom": -1.0}, {"order": "spins opposed in all of the Pd2–Pd2 pairs at 3.09 Å, all at 3.62 Å and none at 4.95 Å", "energy_meV_per_magnetic_atom": -0.1}, {"order": "parallel spins", "energy_meV_per_magnetic_atom": 0}]}, "structure": {"cell": {"a": 7.238, "b": 9.895, "c": 3.088}, "sites": [["Pd", "2a", 0, 0, 0], ["Pd", "4f", 0.25, 0.25, 0.5], ["Ga", "2b", 0.5, 0, 0], ["O", "4j", 0, 0.3677, 0.5], ["O", "8p", 0.2093, 0.1246, 0]], "relaxed_in": "r²SCAN", "starting_structure": "a calculated one from the Alexandria database"}, "ground_state": {"method": "r²SCAN", "program": "dft", "energy_above_hull_meV_per_atom": 77}, "notes_on_the_results": {"notes": ["By their coarse meshes of k-points, the list's energies can be several meV off.", "Spins are parallel out to 4.76 Å, and opposed in all of the Pd2–Pd2 pairs at 4.95 Å and in all at 5.83 Å. The spins form alternating (010) layers, 4.9 Å apart.", "This is the lowest state found from ten collinear starts. The list's distances and energies, per magnetic atom, are from rougher runs with fewer k-points, on the structure relaxed from parallel spins. With the full k-points, and relaxed only where that promised a gain, this state lies 5.5 meV per magnetic atom below parallel spins. Relaxing this order promised next to no gain, so its structure is the one to which the parallel start relaxed. The list leaves out the state without moments, which lies at +5.5. The atoms that count as magnetic here are 2/3 of the Pd."]}}